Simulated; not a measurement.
{"formula": "Na3PaF8", "space_group": "I4/mmm", "property": "refractive index and optical absorption", "method": {"name": "r²SCAN by independent particles, moved to HSE06's gap, without excitons, local fields, phonons or spin–orbit coupling", "program": "dft", "known_error": "In our tests on 54 crystals with direct gaps over 1.2 eV, it missed the refractive index measured below the gap by 3% on average, while Abbe numbers were about a quarter too high, and absorption near the edge was often only half the measured."}, "notes": ["If p, d or f levels of Pa form a band edge, spin–orbit coupling mixes them, which can brighten a weak or forbidden transition, though not one that parity forbids. r²SCAN misplaces the f levels of Pa, so the transitions from or to them are unreliable.", "The onsets share the error of HSE06's gap. In our three tests on gaps that end in an empty f level, HSE06 without spin–orbit coupling lay 0 to 1.1 eV above the measured optical gap.", "Coordinates of k are in the reciprocal axes of the conventional cell.", "The remaining notes are on the crystal's structure and ground state.", "Few compounds of Pa have been made, so a missing competing phase is likelier than usual.", "Where empty 5f levels set the gap, that in r²SCAN can be far narrower than a hybrid functional's, and we haven't tested it against measurement.", "With spin–orbit coupling a gap in r²SCAN is usually too narrow, so it needn't be nearer the real one than the gap without."], "caution": "Some of these results are doubtful; see the notes after them.", "structure": {"cell": {"a": 5.423, "c": 10.817}, "sites": [["Na", "2a", 0, 0, 0], ["Na", "4d", 0, 0.5, 0.25], ["Pa", "2b", 0, 0, 0.5], ["F", "16m", 0.2351, 0.2351, 0.3822]], "relaxed_in": "r²SCAN", "starting_structure": "a measured one from the Crystallography Open Database"}, "values": {"refractive_index_at_long_wavelengths": 1.5, "electronic_permittivity": 2.24, "refractive_index_at_589_nm": 1.51, "birefringence_at_long_wavelengths": 0.0, "birefringence_at_589_nm": 0.0, "abbe_number": 58, "onset_of_direct_absorption_at_1_per_μm_eV": 6.78, "onset_above_band_gap_eV": 0.15, "onset_of_direct_absorption_at_10_per_μm_eV": 6.91, "direct_absorption_at_589_nm_per_μm": 0, "efficiency_of_an_ideal_solar_cell_0.5_μm_thick_by_direct_absorption_percent": 0.0}, "ground_state": {"method": "r²SCAN", "program": "dft", "energy_above_hull_meV_per_atom": 0, "magnetic_order": "none"}, "notes_on_the_results": {"notes": ["Every transition is moved up by 1.69 eV, which makes the least direct gap 6.66 eV, as in HSE06. The band gap in HSE06 is 6.63 eV, and without phonons nothing is absorbed between the two.", "The transition across r²SCAN's least direct gap, at the zone-boundary point k = (0, 0, 1), is forbidden or nearly so: its Kane energy 2|p|²/m is under 0.01 eV. The first transition at that point whose mean Kane energy is 1 eV or more lies 0.81 eV higher.", "The polarisations' onsets lie close together: their spread, from where one reaches 1 per μm to where all do, is 0.04 eV.", "Up to 14 eV, the mean ε₂, smoothed, has peaks of 2.1 at 7.5 eV, 1.7 at 8.9 eV, 1.4 at 10.7 eV and 2.8 at 12.8 eV.", "Spin–orbit coupling, which is left out, narrows the least direct gap by 0.17 eV, and may move the onsets by as much."]}, "run_times": {"this_property": ["HSE06 single point with band energies (12 atoms, 32 k-points, bands at 3 k-points): 22 s on 16 vCPUs (AMD EPYC).", "r²SCAN single point with independent-particle optics, 2 runs (12 atoms, 5×5×5 k-mesh): 9 s (1 k-point for the optics, 35 empty bands) and 40 s (48 empty bands) on 4 vCPUs (AMD EPYC).", "Together these used 9.1 vCPU-minutes."]}}